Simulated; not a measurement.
{"formula": "Zr(O2)(SO4)", "space_group": "Pnma", "property": "refractive index and optical absorption", "method": {"name": "r²SCAN by independent particles, moved to HSE06's gap, without excitons, local fields, phonons or spin–orbit coupling", "program": "dft", "known_error": "In our tests on 54 crystals with direct gaps over 1.2 eV, it missed the refractive index measured below the gap by 3% on average, while Abbe numbers were about a quarter too high, and absorption near the edge was often only half the measured."}, "notes": ["Coordinates of k are in the reciprocal axes of the conventional cell.", "The remaining notes are on the crystal's structure and ground state.", "The gap in r²SCAN is typically 20 to 30% too narrow, by our tests."], "structure": {"cell": {"a": 11.405, "b": 5.681, "c": 6.858}, "sites": [["Zr", "4c", 0.0705, 0.25, 0.1661], ["S", "4c", 0.3557, 0.25, 0.9544], ["O", "4c", 0.2525, 0.25, 0.0811], ["O", "4c", 0.4622, 0.25, 0.0749], ["O", "8d", 0.053, 0.0005, 0.9356], ["O", "8d", 0.1469, 0.5387, 0.331]], "relaxed_in": "r²SCAN", "starting_structure": "a calculated one from the Alexandria database"}, "values": {"refractive_index_at_long_wavelengths": 1.7, "electronic_permittivity": 2.89, "refractive_index_at_589_nm": 1.72, "refractive_index_at_589_nm_by_polarisation": {"along a": 1.72, "along b": 1.73, "along c": 1.71}, "birefringence_at_long_wavelengths": 0.016, "birefringence_at_589_nm": 0.02, "abbe_number": 48, "onset_of_direct_absorption_at_1_per_μm_eV": 5.1, "onset_above_band_gap_eV": 0.93, "onset_of_direct_absorption_at_10_per_μm_eV": 6.01, "direct_absorption_at_589_nm_per_μm": 0, "efficiency_of_an_ideal_solar_cell_0.5_μm_thick_by_direct_absorption_percent": 0.0}, "ground_state": {"method": "r²SCAN", "program": "dft", "energy_above_hull_meV_per_atom": 91, "magnetic_order": "none"}, "notes_on_the_results": {"notes": ["Every transition is moved up by 1.33 eV, which makes the least direct gap 4.17 eV, as in HSE06. That is also its band gap.", "The transition across r²SCAN's least direct gap, at the zone-boundary point k = (0, 0, 0.5), is forbidden or nearly so: its Kane energy 2|p|²/m is under 0.01 eV. The first transition at that point whose mean Kane energy is 1 eV or more lies 1.84 eV higher.", "Direct absorption that is under 1 per μm, but can still matter in a thick piece, begins at the least direct gap of 4.17 eV.", "Some polarisation reaches 1 per μm at 5.09 eV, and at 6.04 eV all of them do, a spread of 0.96 eV. By axis, it is first reached at 6.03 eV along a, 5.09 eV along b and 6.04 eV along c. In between, the strongest absorption falls back to 1.3 per μm, at 5.53 eV.", "Up to 11 eV, the mean ε₂, smoothed by 0.1 eV, has 5 peaks, of which the lowest in energy and the most prominent are 0.76 at 6.1 eV, 3.8 at 8.3 eV, 3.7 at 9.1 eV and 2.0 at 9.8 eV.", "The onsets share the error of HSE06's gap. In our tests on crystals other than halides to which it gave 4 to 6 eV, HSE06 missed 14 measured band gaps by 0.4 eV on average, nearly always too narrow, and 28 edges of absorption by as much, either way."]}, "run_times": {"this_property": ["HSE06 single point with band energies (32 atoms, 24 k-points, bands at 2 k-points): 34 s on 16 vCPUs (AMD EPYC).", "r²SCAN single point with independent-particle optics (32 atoms, 48 k-points, 24-point k-mesh for the optics, 224 bands, k·p interpolation between the k-points): 2.5 min on 4 vCPUs (AMD EPYC).", "r²SCAN single point with independent-particle optics (32 atoms, 48 k-points, 1 k-point for the optics, 70 empty bands): 48 s on 4 vCPUs (AMD EPYC).", "Together these used 22 vCPU-minutes."]}}